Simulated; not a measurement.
{"formula": "Ti4CuInN2", "space_group": "P-6m2", "property": "electric field gradients and quadrupole couplings", "method": {"name": "r²SCAN", "program": "dft", "known_error": "In our tests on 74 crystals, 83 quadrupole couplings of various elements lay typically 10% from the measured ones, and within 25% four times in five, though small ones can be far off."}, "notes": ["The gradients are for atoms at rest. Vzz is the tensor's principal value of largest size. A coupling is the size of eQVzz/h, for the isotope's tabulated quadrupole moment Q (Stone, IAEA, INDC(NDS)-0833, 2021). A site's number counts its element's sites in the structure's order.", "Spin–orbit coupling is left out, which can move the gradients at and beside In. In our tests it moved some heavy elements' by next to nothing, and Bi's in Bi₂Se₃ by over half."], "caution": "Some of these results are doubtful; see the notes after them.", "structure": {"cell": {"a": 3.028, "c": 13.449}, "sites": [["Ti", "2g", 0, 0, 0.3215], ["Ti", "2h", "1/3", "2/3", 0.1531], ["Cu", "1a", 0, 0, 0], ["In", "1d", "1/3", "2/3", 0.5], ["N", "2i", "2/3", "1/3", 0.2379]], "relaxed_in": "r²SCAN", "starting_structure": "a calculated one from the Open Quantum Materials Database"}, "values": {"sites": {"Ti1": {"Vzz_1e21_V_per_m2": 1.98, "asymmetry": 0.0, "isotope": "49Ti", "quadrupole_coupling_size_MHz": 11.8, "highest_NQR_line_MHz": 2.53}, "Ti2": {"Vzz_1e21_V_per_m2": 1.87, "asymmetry": 0.0, "isotope": "49Ti", "quadrupole_coupling_size_MHz": 11.2, "highest_NQR_line_MHz": 2.39}, "Cu": {"Vzz_1e21_V_per_m2": -6.74, "asymmetry": 0.0, "Vzz_axis": "along c", "isotope": "63Cu", "quadrupole_coupling_size_MHz": 35.8, "highest_NQR_line_MHz": 17.9}, "In": {"Vzz_1e21_V_per_m2": -20.9, "asymmetry": 0.0, "isotope": "115In", "quadrupole_coupling_size_MHz": 389, "highest_NQR_line_MHz": 64.9}, "N": {"Vzz_1e21_V_per_m2": -0.15, "asymmetry": 0.0, "isotope": "14N", "quadrupole_coupling_size_MHz": 0.075, "highest_NQR_line_MHz": 0.056}}}, "ground_state": {"method": "r²SCAN", "program": "dft", "energy_above_hull_meV_per_atom": 62, "magnetic_order": "none"}, "notes_on_the_results": {"notes": ["By Löwdin's projections, Cu's d orbitals hold 9.67 electrons, and dxy + dx²−y² − (dxz + dyz)/2 − dz² is +0.05, with z along the axis of Vzz. These counts move charge from anions to cations, so they compare only between sites with like neighbours, and to about 0.03 electron. A positive imbalance makes Vzz more positive, but uneven p orbitals, which aren't counted, often outweigh it.", "At Ti1, Ti2, In and N, a coarser mesh of k-points may change the gradient by up to a quarter, or by 0.04 × 10²¹ V/m² where it is small."]}, "run_times": {"this_property": ["r²SCAN single point with electric field gradients (8 atoms, 4,374 k-points): 22 s on 16 vCPUs (AMD EPYC).", "r²SCAN single point with electric field gradients (8 atoms, 2,205 k-points): 19 s on 4 vCPUs (AMD EPYC).", "r²SCAN single point (8 atoms, 1,024 k-points): 17 s on 4 vCPUs (AMD EPYC).", "Together these used 8.3 vCPU-minutes."]}}